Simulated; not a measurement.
{"molecule": "ReMe", "what": "The cross section and rate for the ionisation of methylrhenium by electrons, with its polarisability, in the gas", "formula": "CH3Re", "ligands": {"Me": "methyl"}, "about": "Each species is calculated as one molecule in vacuum, in its lowest form found. Molecules are chosen to fill series, and some have never been made.", "series": ["The ions of MMe, in the gas", "The ions of ReX, in the gas", "The ions of ReOₙMe, in the gas", "The ions of ReMeₙ, in the gas"], "method": {"structure": "The lowest form found of the neutral, a quintet, from starts that the learned potential OrbMol-v2 proposed. It was relaxed in ωB97X-D3(BJ), in PySCF.", "cross_section": "The binary-encounter-Bethe (BEB) model of Kim and Rudd (Phys. Rev. A 50, 3954), a formula with no fitted constant, on the binding and kinetic energies of Hartree–Fock orbitals from PySCF 2.15.1. Those are in def2-TZVP. The level with the largest share (86%) of the orbital that ωB97X-D3(BJ)'s ion lacks is moved to ωB97M-V's vertical ionisation energy, as is any that lies above that, and the others keep Hartree–Fock's energies, which are often too deep. The rates depend strongly on those levels, so they're rougher than the peak. It's the total over all the ions that a collision gives, but leaves out excitation followed by autoionisation. Orbitals of like energies are listed together. Atoms beyond Ne have that basis uncontracted, and SBKJC core potentials, after Huo and Kim (Chem. Phys. Lett. 319, 576). Ionisation from those cores is left out.", "on_G₀W₀'s_levels": "The same sum, on ωB97X-D3(BJ)'s orbitals in that basis, with their binding energies from PySCF's G₀W₀ (density-fitted, by analytic continuation), and with no level moved. Each estimates a band of the photoelectron spectrum, without spin–orbit coupling, though beyond about 20 eV a real band often breaks up into satellites. Levels that DFT puts deeper than 40 eV only keep DFT's energies, and are marked so. A level's make-up is Löwdin's, in the free atoms' orbitals. Each spin has levels of its own, which only roughly stand for the ion's multiplets.", "dipole_and_polarisability": "ωB97M-V without its VV10 term, in PySCF, with all electrons in x2c-TZVPPall and diffuse functions. The polarisability is the electronic part alone, from the dipole in small static fields."}, "checks_against_measurements": ["On 1 measured peak cross section of a transition metal's compound, BEB on Hartree–Fock's levels is off by 0.30 Å² (2.0%), but that is too few to judge. BEB on G₀W₀'s levels is off by 9.7%.", "The rates, and the cross sections away from the peak, aren't checked.", "On 23 measured first photoelectron bands of transition metals' compounds (mostly closed shells), G₀W₀ is off by a mean of 0.25 eV (2.6%) and at most 0.7 eV, which passes the limit of 5% that was set beforehand. Their deeper levels aren't checked.", "On 16 measured polarisabilities (of hydrides, halides, three metallocenes and OsO4), ωB97M-V is off by a mean of 0.31 Å³ (3.6%), which passes the limit of 6% that was set beforehand, as do its trends. It had no case like this one, so this counts as unchecked."], "vertical_ionisation_energy_eV": {"ωB97M-V": 7.29, "PBE0-D3(BJ)": 6.91, "r²SCAN-D4": 6.82, "B2GP-PLYP-D3(BJ)": 7.15, "CCSD(T)": 7.09}, "Hartree–Fock_orbitals_[binding_eV,kinetic_eV,electrons]": [[5.8, 10.8, 1, "moved to the ionisation energy"], [9.4, 22.9, 1], [11.4, 50.0, 2], [11.9, 50.6, 2], [12.1, 33.3, 1], [12.5, 40.9, 1], [15.1, 25.5, 2], [15.6, 27.1, 2], [25.1, 33.8, 2], [53.6, 54.4, 3], [61.3, 52.4, 3], [97.4, 40.2, 1], [102.7, 38.8, 1], [304.9, 435.9, 2]], "BEB_cross_section_Å²": {"8 eV": 0.18, "10 eV": 0.724, "12 eV": 1.36, "15 eV": 2.66, "20 eV": 4.76, "30 eV": 7.2, "50 eV": 8.77, "70 eV": 8.88, "100 eV": 8.42, "200 eV": 6.52, "500 eV": 3.79, "1000 eV": 2.29}, "its_peak": {"eV": 64, "Å²": 8.91}, "BEB_rate_coefficient_for_Maxwellian_electrons_m³_per_s": {"kT = 2 eV": {"value": 8.2e-16, "with_the_methods'_highest_and_lowest_ionisation_energies": [8.2e-16, 1.1e-15]}, "kT = 3 eV": {"value": 4.3e-15, "with_the_methods'_highest_and_lowest_ionisation_energies": [4.3e-15, 5.2e-15]}, "kT = 5 eV": {"value": 2e-14, "with_the_methods'_highest_and_lowest_ionisation_energies": [2e-14, 2.2e-14]}, "kT = 10 eV": {"value": 8e-14, "with_the_methods'_highest_and_lowest_ionisation_energies": [8e-14, 8.4e-14]}}, "on_G₀W₀'s_levels": {"G₀W₀_levels_[binding_eV,kinetic_eV,electrons,make-up]": [[6.6, 19.4, 1, "72% Re 6s, 26% Re 5d"], [8.7, 23.9, 1, "65% Re 6s, 30% Re 5d"], [9.2, 49.0, 4, "95% Re 5d"], [11.0, 34.6, 1, "63% C 2p, 22% Re 5d"], [11.5, 36.8, 1, "52% C 2p, 34% Re 5d"], [14.2, 26.2, 4, "56% C 2p, 35% H 1s"], [22.0, 34.6, 2, "52% C 2s, 40% H 1s"], [50.0, 54.1, 3, "99% Re 5p", "DFT's"], [53.2, 53.2, 3, "99% Re 5p", "DFT's"], [88.6, 40.6, 1, "99% Re 5s", "DFT's"], [90.9, 40.1, 1, "99% Re 5s", "DFT's"], [279.2, 435.5, 2, "99% C 1s", "DFT's"]], "BEB_cross_section_Å²": {"8 eV": 0.346, "10 eV": 1.14, "12 eV": 2.29, "15 eV": 3.99, "20 eV": 6.45, "30 eV": 9.22, "50 eV": 10.8, "70 eV": 10.9, "100 eV": 10.2, "200 eV": 7.79, "500 eV": 4.47, "1000 eV": 2.69}, "its_peak": {"eV": 60, "Å²": 10.9}, "BEB_rate_coefficient_for_Maxwellian_electrons_m³_per_s": {"kT = 2 eV": 1.3e-15, "kT = 3 eV": 6.6e-15, "kT = 5 eV": 2.8e-14, "kT = 10 eV": 1.1e-13}, "agreement": "Its first level, at 6.60 eV, is 9% below ωB97M-V's vertical ionisation energy without its spin–orbit shift. Its peak is 23% above that on Hartree–Fock's levels, and its rate at kT = 3 eV is 52% above theirs."}, "in_ωB97M-V": {"dipole_moment_D": 0.37, "mean_polarisability_Å³": 11.2}, "atoms_in_ωB97X-D3(BJ)_Å": "Re 0.000 0.000 0.000; C 0.820 -0.535 1.792; H 0.902 -1.627 1.850; H 1.818 -0.091 1.889; H 0.184 -0.176 2.611", "run_times": ["ωB97X-D3(BJ) relaxations of a neutral species, with its vibrations, and its single points in four functionals and with spin–orbit coupling, and its ions at that structure, its Hartree–Fock orbitals and its dipole in small fields, in PySCF (5 atoms): 562 s on 4 vCPUs (AMD EPYC).", "ωB97X-D3(BJ) single points of a neutral and its cation, with the neutral's Hartree–Fock orbitals and G0W0 levels, in PySCF (5 atoms): 20 s on 4 vCPUs (AMD EPYC)."]}